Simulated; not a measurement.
{"formula": "PbCuAsS3", "space_group": "Pmn2_1", "property": "the band gap in LAK, TASK, mTASK or HLE17, semilocal stand-ins for a hybrid", "method": {"name": "a meta-GGA made for gaps, starting from the crystal as relaxed in r²SCAN", "program": "VASP 6.6.1", "settings": {"functional": "TASK"}, "run_in": "TASK", "in_general": "Each meta-GGA is self-consistent on the ground state's structure and magnetic order, without spin–orbit coupling. In our tests against measured gaps, mean errors for s–p semiconductors and wide-gap insulators were: TASK +0.1 and −0.5 eV, mTASK +0.4 and +0.5, LAK −0.2 and −2.4, HLE17 −0.3 and −1.7, and r²SCAN −0.6 and −2.5. All were low for oxides with empty d shells, and TASK averaged −0.7 in oxides and fluorides. VASP gives the levels, and our own scripts find the band edges. Any check in GPAW calls Libxc through a wrapper of our own for LAK and HLE17, and makes some of its PAW files afresh.", "caveats": ["With Tl, Pb or Bi, TASK's gaps lay 0.9 eV over the measured ones on average in our 15 tests, partly for want of spin–orbit coupling."]}, "notes": ["With Tl, Pb or Bi, TASK's gaps lay 0.9 eV over the measured ones on average in our 15 tests, partly for want of spin–orbit coupling."], "values": {"band_gap_in_TASK_in_eV": 1.56, "excess_of_the_least_direct_gap_over_the_band_gap_in_TASK_in_eV": 0.03}, "structure": {"cell": {"a": 7.615, "b": 8.148, "c": 8.954}, "sites": [["Pb", "2a", 0, 0.0485, 0], ["Pb", "2a", 0, 0.419, 0.308], ["Cu", "4b", 0.239, 0.226, 0.7304], ["As", "2a", 0, -0.0002, 0.4667], ["As", "2a", 0, 0.5671, 0.8814], ["S", "2a", 0, 0.2472, 0.5828], ["S", "2a", 0, 0.7177, 0.1], ["S", "4b", 0.2249, 0.0467, 0.3039], ["S", "4b", 0.2279, 0.3953, 0.9373]], "relaxed_in": "r²SCAN", "starting_structure": "a measured one from the Crystallography Open Database"}, "notes_on_the_results": {"notes": ["Band gap in TASK, by VASP, on the structure that r²SCAN gave: 1.56 eV, indirect, from Γ to a point near k = (0, 0.19, 0). At their nearest, the two edges' k-points lie 0.15 Å⁻¹ apart. The least direct gap is 1.59 eV, at a point near k = (0, 0.1, 0). Here k is in the reciprocal axes of the conventional cell.", "Band gap in r²SCAN itself, by our DFT code in the ground state: 1.05 eV, indirect, from Γ to a point near k = (0, 0.18, 0)."]}, "run_times": {"this_calculation": ["VASP, TASK ground state and band-edge search (24 atoms, 3×3×3 k-mesh): 34 min on 16 vCPUs (Intel Xeon)."]}}